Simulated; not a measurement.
{"formula": "AgAu3Sn", "space_group": "Cmcm", "property": "band gap", "method": {"name": "HSE06, without phonons or spin–orbit coupling", "program": "dft", "known_error": "In our tests HSE06 closed several narrow gaps, of up to 0.3 eV, and an optical one of 0.75 eV. A zero can also be false where the real crystal has a lower symmetry."}, "values": {"band_gap_eV": 0.0, "band_gap_with_spin_orbit_eV": null}, "structure": {"cell": {"a": 5.108, "b": 14.507, "c": 5.127}, "sites": [["Ag", "4c", 0, 0.1454, 0.25], ["Au", "4c", 0, 0.5513, 0.25], ["Au", "4c", 0, 0.7492, 0.25], ["Au", "4c", 0, 0.9487, 0.25], ["Sn", "4c", 0, 0.3527, 0.25]], "relaxed_in": "r²SCAN", "starting_structure": "a calculated one from the Alexandria database"}, "ground_state": {"method": "r²SCAN", "program": "dft", "energy_above_hull_meV_per_atom": 60, "band_gap_eV": 0.0, "band_gap_with_spin_orbit_eV": 0.0, "magnetic_order": "none"}, "notes_on_the_results": {"notes": ["HSE06 with spin–orbit coupling wasn't run, since so plain a metal would have no gap with it either.", "The remaining notes are on the crystal's structure and ground state.", "The crystal's relaxation began in space group C2/c with 10 atoms in the primitive cell, and ended within 0.03 Å of the higher symmetry of space group Cmcm."]}, "run_times": {"this_property": ["HSE06 single point with band energies (10 atoms, 72 k-points, bands at 9 k-points): 26 s on 16 vCPUs (AMD EPYC)."]}}